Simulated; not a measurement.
{"formula": "CoFe2(AsO4)2(OH)2·4H2O", "space_group": "P2_1/c", "property": "a calculation that gave no result", "of": {"calculation": "Bader's analysis"}, "method": {"name": "Bader's analysis, for the crystal as relaxed in r²SCAN+U (U = 2.3 eV on Co and 2.5 eV on Fe)", "program": "dft"}, "notes": ["The remaining notes are on the crystal's structure and ground state.", "In our tests on oxides, the gap in r²SCAN with a U missed measured ones by 0.5 eV on average, and was about as often too wide as too narrow.", "r²SCAN+U can choose the wrong magnetic order, or give one to a crystal that really has none."], "caution": "The crystal's structure or ground state is in some doubt; see the notes after the results.", "structure": {"cell": {"a": 10.297, "b": 9.607, "c": 5.582, "beta": 94.07}, "sites": [["Co", "2a", 0, 0, 0], ["Fe", "4e", 0.453, 0.1365, 0.3379], ["H", "4e", 0.0206, 0.745, 0.8206], ["H", "4e", 0.1266, 0.5514, 0.9504], ["H", "4e", 0.128, 0.2151, 0.2105], ["H", "4e", 0.2171, 0.5775, 0.7423], ["H", "4e", 0.4164, 0.6601, 0.5156], ["As", "4e", 0.2946, 0.0693, 0.8261], ["O", "4e", 0.0457, 0.1952, 0.1179], ["O", "4e", 0.1275, 0.5894, 0.7861], ["O", "4e", 0.147, 0.0035, 0.7564], ["O", "4e", 0.2927, 0.2452, 0.8194], ["O", "4e", 0.3531, 0.0072, 0.0985], ["O", "4e", 0.3995, 0.014, 0.6184], ["O", "4e", 0.4628, 0.7301, 0.4265]], "relaxed_in": "r²SCAN+U (U = 2.3 eV on Co and 2.5 eV on Fe)", "starting_structure": "a calculated one from the Materials Project"}, "ground_state": {"method": "r²SCAN+U", "program": "dft", "energy_above_hull_meV_per_atom": 0, "magnetic_order": "ferrimagnetic", "kind_of_order_is_decided_in_this_method": false}, "notes_on_the_results": {"notes": ["The DFT code has no result, since this run didn't finish.", "The remaining notes are on the crystal's structure and ground state.", "Learned potentials relaxed some other structures of this formula and put them higher, and DFT didn't calculate them, so one may still be lower.", "The magnetic order is undecided, since the lowest states are too close to rank with confidence."]}, "run_times": {"this_calculation": ["r²SCAN+U single point with Bader charges, stopped by an error, 2 runs (58 atoms, 84 k-points, spin-polarised): 14 to 16 min each on 16 vCPUs (AMD EPYC).", "r²SCAN+U single point with Bader charges, stopped by an error (58 atoms, 84 k-points, spin-polarised): 12 min on 32 vCPUs (AMD EPYC).", "Together these used 14 vCPU-hours."]}}